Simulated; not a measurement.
{"material": "Ge/Zn₀.₆₈₇₅Mg₀.₃₁₂₅S₀.₃₁₂₅Se₀.₆₈₇₅ on GaAs(110)", "family": "junctions between semiconductors of different families", "design": {"substrate": "GaAs", "face": "110", "first": "Ge", "second": "Zn0.6875Mg0.3125S0.3125Se0.6875"}, "junction": "Ge/Zn₀.₆₈₇₅Mg₀.₃₁₂₅S₀.₃₁₂₅Se₀.₆₈₇₅ on GaAs(110)", "substrate": "GaAs", "face": "110", "method": "VASP. Each layer is strained to the substrate's lattice and relaxed in r²SCAN+rVV10. Its band edges are HSE06's, plus the shift that spin–orbit coupling gives the valence edge in r²SCAN. A superlattice of the two, relaxed in r²SCAN, lines them up. An alloy's conduction edge is the centre of its lowest unfolded valley. Its valence edge comes from the centre of its cell's three top levels, split again by the standard three-band formula, with its parents' calculated splitting under this strain and the cell's own strength of spin–orbit coupling.", "check_against_measurements": {"summary": "Against 14 measured junctions between families, the barrier for holes missed by 0.38 eV on average and by up to 0.75. Ten have germanium or its tin alloy as one side, six of them from one laboratory, and all ten steps came out too large in size. Only two join a III–V to a II–VI, and both came out about 0.2 eV too small. The other two, with silicon and copper chloride, came out 0.6 eV too small, and silicon-rich layers were left out of these rules after that was seen. Ten were measured on (001), where the offset depends on the interface's make-up, and all were calculated on (110). Barriers for electrons missed by 0.34 on average, their changes were no better than predicting none, and the gaps weren't scored.", "properties": {"barrier for holes": {"bar": "missed, with values 0.38 eV off on average against a bar of 0.34, though its error in a change is 0.17 where predicting no change has 0.49", "least_change_taken_as_resolved": "0.65 eV"}}, "failed": {"barrier for electrons": "an error in a change of 0.34 eV, against a bar of 0.17 and 0.33 for predicting no change"}}, "limits": "The atoms are at rest and the interfaces abrupt. Each layer is taken as coherent and uniform, whether or not it could be grown so. This method's gaps are mostly too small, by up to about 0.3 eV in cubic III–V compounds, 0.5 in cubic II–VI ones and 0.9 in ZnO, so it can close a narrow gap that is really open. Real interfaces between families mix and dope each other, which is left out. Against the centre of the top levels in cells of 256 atoms, in r²SCAN without spin–orbit coupling, an alloy's valence edge was mostly within 0.04 eV, but up to 0.12 too low in alloys of very unlike anions, whose highest, partly localised level lay up to 0.18 above it. The small cell also mixes the valleys, so the conduction edge can lie 0.3 eV above the cell's lowest level, and is then uncertain by about 0.1.", "definition": "A barrier is the step in energy that a carrier meets in passing from the first layer into the second, as the mean of the superlattice's two interfaces. For electrons it is the second layer's conduction edge less the first's, and for holes the first layer's valence edge less the second's.", "barriers_eV": {"HSE06": {"electrons": 0.119, "holes": 1.985}, "HSE06 with spin–orbit coupling": {"electrons": 0.119, "holes": 1.978}}, "alignment_as_calculated": "of type I, with both carriers in the first layer, though its smaller barrier is near enough to zero for the method's error to change the type", "first_layer": {"material": "Ge", "cell": "four atoms", "unstrained_a_by_Vegards_law_A": 5.65, "mean_strain_in_plane_percent": 0.02, "strain_along_growth_axis_percent": 0.04, "mean_tensile_stress_in_plane_GPa": -0.0, "mean_bond_lengths_A": {"Ge–Ge": 2.447}, "band_gap_eV": {"HSE06": 0.806, "HSE06 with spin–orbit coupling": 0.711}, "HSE06_valleys_above_conduction_edge_eV": {"L": [0.0, 0.0, -0.0, -0.0], "Γ": [0.08], "Δ": [0.24, 0.24, 0.24], "X": [0.44, 0.44, 0.44]}, "r2SCAN_splitting_of_top_two_valence_bands_eV": 0.002, "structure_before_relaxing": {"cell_A": [[3.996, 0.0, 0.0], [0.0, 5.651, 0.0], [0.0, 0.0, 3.995]], "symbols": ["Ge", "Ge", "Ge", "Ge"], "positions_A": [[0.0, 0.0, 0.999], [0.0, 1.413, 2.996], [1.998, 2.826, 2.996], [1.998, 4.238, 0.999]]}, "structure_after_relaxing": {"cell_A": [[3.996, 0.0, 0.0], [0.0, 5.651, 0.0], [0.0, 0.0, 3.997]], "symbols": ["Ge", "Ge", "Ge", "Ge"], "positions_A": [[0.0, 0.0, 0.999], [-0.0, 1.413, 2.998], [1.998, 2.826, 2.998], [1.998, 4.238, 0.999]]}}, "second_layer": {"material": "Zn0.6875Mg0.3125S0.3125Se0.6875", "cell": "one special quasirandom structure of 32 atoms", "unstrained_a_by_Vegards_law_A": 5.65, "mean_strain_in_plane_percent": 0.02, "strain_along_growth_axis_percent": -0.06, "mean_tensile_stress_in_plane_GPa": 0.0, "mean_bond_lengths_A": {"Mg–S": 2.451, "Mg–Se": 2.533, "Zn–S": 2.357, "Zn–Se": 2.45}, "band_gap_eV": {"HSE06": 2.91, "HSE06 with spin–orbit coupling": 2.807}, "HSE06_valleys_above_conduction_edge_eV": {"Γ": [0.0], "X": [1.12, 1.13, 1.1], "Δ": [1.27, 1.27, 1.25], "L": [1.36, 1.35, 1.32, 1.33]}, "splitting_of_top_two_valence_bands_from_its_parents_under_this_strain_eV": 0.001, "small_cells_own_highest_level_above_the_valence_edge_eV": 0.019, "structure_before_relaxing": {"cell_A": [[7.992, 0.0, 0.0], [0.0, 11.302, 0.0], [0.0, 0.0, 7.989]], "symbols": ["Zn", "Se", "Mg", "Se", "Mg", "Se", "Mg", "Se", "Zn", "Se", "Zn", "S", "Zn", "Se", "Zn", "S", "Mg", "Se", "Zn", "Se", "Zn", "S", "Zn", "Se", "Zn", "S", "Zn", "S", "Mg", "Se", "Zn", "Se"], "positions_A": [[0.0, 0.0, 0.999], [0.0, 1.413, 2.996], [1.998, 2.826, 2.996], [1.998, 4.238, 0.999], [0.0, 0.0, 4.993], [0.0, 1.413, 6.991], [1.998, 2.826, 6.991], [1.998, 4.238, 4.993], [0.0, 5.651, 0.999], [0.0, 7.064, 2.996], [1.998, 8.476, 2.996], [1.998, 9.889, 0.999], [0.0, 5.651, 4.993], [0.0, 7.064, 6.991], [1.998, 8.476, 6.991], [1.998, 9.889, 4.993], [3.996, 0.0, 0.999], [3.996, 1.413, 2.996], [5.994, 2.826, 2.996], [5.994, 4.238, 0.999], [3.996, 0.0, 4.993], [3.996, 1.413, 6.991], [5.994, 2.826, 6.991], [5.994, 4.238, 4.993], [3.996, 5.651, 0.999], [3.996, 7.064, 2.996], [5.994, 8.476, 2.996], [5.994, 9.889, 0.999], [3.996, 5.651, 4.993], [3.996, 7.064, 6.991], [5.994, 8.476, 6.991], [5.994, 9.889, 4.993]]}, "structure_after_relaxing": {"cell_A": [[7.992, 0.0, 0.0], [0.0, 11.302, 0.0], [0.0, 0.0, 7.985]], "symbols": ["Zn", "Se", "Mg", "Se", "Mg", "Se", "Mg", "Se", "Zn", "Se", "Zn", "S", "Zn", "Se", "Zn", "S", "Mg", "Se", "Zn", "Se", "Zn", "S", "Zn", "Se", "Zn", "S", "Zn", "S", "Mg", "Se", "Zn", "Se"], "positions_A": [[-0.026, -0.164, 1.005], [-0.037, 1.325, 2.938], [1.991, 2.828, 2.977], [2.021, 4.376, 1.0], [0.057, -0.129, 5.009], [-0.046, 1.349, 7.067], [2.055, 2.797, 7.013], [1.97, 4.321, 4.999], [-0.026, 5.699, 0.999], [-0.006, 7.128, 2.996], [2.043, 8.533, 2.979], [1.942, 9.848, 1.001], [-0.026, 5.698, 4.993], [0.003, 7.117, 6.989], [1.994, 8.555, 7.008], [2.088, 9.818, 4.995], [3.998, -0.089, 0.916], [4.038, 1.344, 3.027], [6.011, 2.794, 2.989], [5.966, 4.251, 1.0], [3.964, -0.045, 5.044], [4.036, 1.361, 6.933], [5.935, 2.762, 6.995], [6.029, 4.2, 4.996], [4.019, 5.766, 1.06], [3.988, 7.192, 2.911], [5.938, 8.486, 2.917], [6.029, 9.832, 1.0], [4.027, 5.788, 4.909], [3.998, 7.16, 7.055], [6.007, 8.519, 7.06], [5.922, 9.807, 4.987]]}}, "superlattice_before_relaxing": {"cell_A": [[7.992, 0.0, 0.0], [0.0, 11.302, 0.0], [0.0, 0.0, 31.958]], "symbols": ["Ge", "Ge", "Ge", "Ge", "Ge", "Ge", "Ge", "Ge", "Ge", "Ge", "Ge", "Ge", "Ge", "Ge", "Ge", "Ge", "Ge", "Ge", "Ge", "Ge", "Ge", "Ge", "Ge", "Ge", "Ge", "Ge", "Ge", "Ge", "Ge", "Ge", "Ge", "Ge", "Ge", "Ge", "Ge", "Ge", "Ge", "Ge", "Ge", "Ge", "Ge", "Ge", "Ge", "Ge", "Ge", "Ge", "Ge", "Ge", "Ge", "Ge", "Ge", "Ge", "Ge", "Ge", "Ge", "Ge", "Ge", "Ge", "Ge", "Ge", "Ge", "Ge", "Ge", "Ge", "Zn", "Se", "Mg", "Se", "Mg", "Se", "Mg", "Se", "Zn", "Se", "Zn", "S", "Zn", "Se", "Zn", "S", "Mg", "Se", "Zn", "Se", "Zn", "S", "Zn", "Se", "Zn", "S", "Zn", "S", "Mg", "Se", "Zn", "Se", "Zn", "Se", "Mg", "Se", "Mg", "Se", "Mg", "Se", "Zn", "Se", "Zn", "S", "Zn", "Se", "Zn", "S", "Mg", "Se", "Zn", "Se", "Zn", "S", "Zn", "Se", "Zn", "S", "Zn", "S", "Mg", "Se", "Zn", "Se"], "positions_A": [[0.0, 0.0, 0.999], [0.0, 1.413, 2.998], [1.998, 2.826, 2.998], [1.998, 4.238, 0.999], [0.0, 0.0, 4.996], [0.0, 1.413, 6.994], [1.998, 2.826, 6.994], [1.998, 4.238, 4.996], [0.0, 0.0, 8.993], [0.0, 1.413, 10.991], [1.998, 2.826, 10.991], [1.998, 4.238, 8.993], [0.0, 0.0, 12.99], [0.0, 1.413, 14.988], [1.998, 2.826, 14.988], [1.998, 4.238, 12.99], [0.0, 5.651, 0.999], [0.0, 7.064, 2.998], [1.998, 8.477, 2.998], [1.998, 9.889, 0.999], [0.0, 5.651, 4.996], [0.0, 7.064, 6.994], [1.998, 8.477, 6.994], [1.998, 9.889, 4.996], [0.0, 5.651, 8.993], [0.0, 7.064, 10.991], [1.998, 8.477, 10.991], [1.998, 9.889, 8.993], [0.0, 5.651, 12.99], [0.0, 7.064, 14.988], [1.998, 8.477, 14.988], [1.998, 9.889, 12.99], [3.996, 0.0, 0.999], [3.996, 1.413, 2.998], [5.994, 2.826, 2.998], [5.994, 4.238, 0.999], [3.996, 0.0, 4.996], [3.996, 1.413, 6.994], [5.994, 2.826, 6.994], [5.994, 4.238, 4.996], [3.996, 0.0, 8.993], [3.996, 1.413, 10.991], [5.994, 2.826, 10.991], [5.994, 4.238, 8.993], [3.996, 0.0, 12.99], [3.996, 1.413, 14.988], [5.994, 2.826, 14.988], [5.994, 4.238, 12.99], [3.996, 5.651, 0.999], [3.996, 7.064, 2.998], [5.994, 8.477, 2.998], [5.994, 9.889, 0.999], [3.996, 5.651, 4.996], [3.996, 7.064, 6.994], [5.994, 8.477, 6.994], [5.994, 9.889, 4.996], [3.996, 5.651, 8.993], [3.996, 7.064, 10.991], [5.994, 8.477, 10.991], [5.994, 9.889, 8.993], [3.996, 5.651, 12.99], [3.996, 7.064, 14.988], [5.994, 8.477, 14.988], [5.994, 9.889, 12.99], [7.966, 11.138, 16.993], [7.954, 1.325, 18.925], [1.991, 2.828, 18.964], [2.021, 4.376, 16.987], [0.057, 11.173, 20.997], [7.946, 1.349, 23.055], [2.055, 2.797, 23.0], [1.97, 4.321, 20.987], [7.966, 5.699, 16.986], [7.986, 7.128, 18.983], [2.043, 8.533, 18.966], [1.942, 9.848, 16.988], [7.965, 5.698, 20.98], [0.003, 7.117, 22.976], [1.994, 8.555, 22.995], [2.088, 9.818, 20.983], [3.998, 11.213, 16.904], [4.038, 1.344, 19.014], [6.011, 2.794, 18.977], [5.966, 4.251, 16.988], [3.964, 11.257, 21.032], [4.036, 1.361, 22.92], [5.935, 2.762, 22.982], [6.029, 4.2, 20.983], [4.019, 5.766, 17.047], [3.988, 7.192, 18.898], [5.938, 8.486, 18.904], [6.029, 9.832, 16.988], [4.027, 5.788, 20.896], [3.998, 7.16, 23.042], [6.007, 8.519, 23.047], [5.922, 9.807, 20.975], [7.966, 11.138, 24.978], [7.954, 1.325, 26.911], [1.991, 2.828, 26.949], [2.021, 4.376, 24.972], [0.057, 11.173, 28.982], [7.946, 1.349, 31.04], [2.055, 2.797, 30.985], [1.97, 4.321, 28.972], [7.966, 5.699, 24.971], [7.986, 7.128, 26.968], [2.043, 8.533, 26.952], [1.942, 9.848, 24.973], [7.965, 5.698, 28.966], [0.003, 7.117, 30.962], [1.994, 8.555, 30.981], [2.088, 9.818, 28.968], [3.998, 11.213, 24.889], [4.038, 1.344, 26.999], [6.011, 2.794, 26.962], [5.966, 4.251, 24.973], [3.964, 11.257, 29.017], [4.036, 1.361, 30.905], [5.935, 2.762, 30.968], [6.029, 4.2, 28.968], [4.019, 5.766, 25.033], [3.988, 7.192, 26.884], [5.938, 8.486, 26.889], [6.029, 9.832, 24.973], [4.027, 5.788, 28.881], [3.998, 7.16, 31.027], [6.007, 8.519, 31.032], [5.922, 9.807, 28.96]]}, "superlattice_after_relaxing": {"cell_A": [[7.992, 0.0, 0.0], [0.0, 11.302, 0.0], [0.0, 0.0, 31.958]], "symbols": ["Ge", "Ge", "Ge", "Ge", "Ge", "Ge", "Ge", "Ge", "Ge", "Ge", "Ge", "Ge", "Ge", "Ge", "Ge", "Ge", "Ge", "Ge", "Ge", "Ge", "Ge", "Ge", "Ge", "Ge", "Ge", "Ge", "Ge", "Ge", "Ge", "Ge", "Ge", "Ge", "Ge", "Ge", "Ge", "Ge", "Ge", "Ge", "Ge", "Ge", "Ge", "Ge", "Ge", "Ge", "Ge", "Ge", "Ge", "Ge", "Ge", "Ge", "Ge", "Ge", "Ge", "Ge", "Ge", "Ge", "Ge", "Ge", "Ge", "Ge", "Ge", "Ge", "Ge", "Ge", "Zn", "Se", "Mg", "Se", "Mg", "Se", "Mg", "Se", "Zn", "Se", "Zn", "S", "Zn", "Se", "Zn", "S", "Mg", "Se", "Zn", "Se", "Zn", "S", "Zn", "Se", "Zn", "S", "Zn", "S", "Mg", "Se", "Zn", "Se", "Zn", "Se", "Mg", "Se", "Mg", "Se", "Mg", "Se", "Zn", "Se", "Zn", "S", "Zn", "Se", "Zn", "S", "Mg", "Se", "Zn", "Se", "Zn", "S", "Zn", "Se", "Zn", "S", "Zn", "S", "Mg", "Se", "Zn", "Se"], "positions_A": [[0.0, 0.045, 1.157], [0.004, 1.622, 3.025], [1.998, 3.038, 3.033], [2.011, 4.296, 0.952], [-0.001, 0.179, 5.003], [-0.004, 1.591, 6.999], [1.992, 3.004, 7.026], [1.994, 4.415, 5.039], [-0.008, 0.177, 8.992], [-0.005, 1.6, 10.973], [1.994, 3.009, 10.995], [1.992, 4.427, 9.009], [-0.004, 0.207, 12.969], [-0.005, 1.455, 15.059], [1.997, 2.862, 14.864], [1.985, 4.428, 12.988], [0.002, 5.674, 1.1], [-0.01, 7.249, 2.987], [1.996, 8.662, 2.989], [1.997, 9.968, 0.914], [-0.002, 5.829, 4.991], [-0.008, 7.248, 6.988], [1.991, 8.658, 7.014], [1.99, 10.059, 5.003], [-0.009, 5.834, 8.984], [-0.009, 7.245, 10.981], [1.993, 8.652, 11.03], [1.992, 10.068, 9.02], [-0.006, 5.844, 12.975], [-0.017, 7.127, 15.045], [1.982, 8.529, 14.938], [1.993, 10.095, 13.027], [4.009, 0.055, 1.072], [3.99, 1.615, 2.982], [5.991, 3.022, 3.015], [5.97, 4.291, 0.928], [3.988, 0.171, 4.973], [3.987, 1.589, 6.978], [5.987, 3.002, 7.015], [5.99, 4.417, 5.02], [3.989, 0.179, 8.979], [3.986, 1.591, 10.972], [5.983, 3.006, 11.014], [5.985, 4.42, 9.012], [3.986, 0.218, 12.988], [3.985, 1.463, 15.086], [5.98, 2.86, 14.907], [5.992, 4.43, 13.017], [3.985, 5.699, 1.159], [4.001, 7.263, 3.029], [5.992, 8.671, 3.039], [6.006, 9.953, 0.969], [3.99, 5.827, 5.014], [3.991, 7.25, 7.002], [5.988, 8.661, 7.026], [5.992, 10.072, 5.032], [3.99, 5.836, 8.994], [3.988, 7.235, 10.997], [5.982, 8.653, 11.026], [5.985, 10.069, 9.025], [3.987, 5.841, 13.0], [4.004, 7.154, 15.059], [6.001, 8.545, 14.897], [5.986, 10.11, 13.004], [7.979, 11.147, 16.851], [7.956, 1.158, 18.931], [1.985, 2.649, 18.91], [2.009, 4.237, 16.925], [0.06, 11.015, 20.991], [7.956, 1.188, 23.043], [2.07, 2.62, 22.944], [1.98, 4.145, 20.929], [7.966, 5.658, 16.926], [7.999, 6.949, 19.028], [2.04, 8.349, 18.993], [1.917, 9.708, 17.022], [7.971, 5.517, 21.009], [0.012, 6.945, 22.988], [1.997, 8.392, 22.979], [2.087, 9.664, 20.983], [3.998, 11.04, 17.016], [4.033, 1.184, 19.095], [6.014, 2.606, 18.984], [5.978, 4.159, 17.049], [3.968, 11.089, 21.087], [4.044, 1.184, 22.968], [5.938, 2.589, 22.97], [6.027, 4.034, 20.977], [4.017, 5.717, 16.959], [3.989, 7.026, 18.923], [5.956, 8.297, 18.902], [6.067, 9.697, 16.976], [4.029, 5.617, 20.906], [4.0, 6.994, 23.037], [6.016, 8.346, 23.025], [5.93, 9.645, 20.959], [7.976, 10.986, 24.972], [7.952, 1.16, 26.914], [1.989, 2.656, 26.912], [2.028, 4.186, 24.926], [0.052, 10.98, 28.962], [7.929, 1.281, 30.97], [2.097, 2.655, 30.941], [1.983, 4.158, 28.918], [7.975, 5.514, 24.972], [7.999, 6.948, 26.963], [2.05, 8.358, 26.894], [1.951, 9.69, 24.944], [7.966, 5.512, 28.962], [0.015, 6.994, 30.939], [2.006, 8.518, 30.956], [2.089, 9.653, 28.875], [4.016, 11.031, 24.929], [4.036, 1.179, 27.027], [6.005, 2.628, 26.925], [5.968, 4.081, 24.946], [3.976, 11.054, 29.024], [4.075, 1.195, 30.926], [5.91, 2.758, 31.026], [6.023, 4.043, 28.909], [4.017, 5.588, 25.022], [3.994, 7.016, 26.866], [5.951, 8.304, 26.843], [6.046, 9.664, 24.946], [4.034, 5.62, 28.863], [3.994, 7.025, 31.018], [6.007, 8.453, 31.067], [5.927, 9.609, 28.905]]}, "run_times": ["r²SCAN+rVV10 relaxation of a strained layer in VASP, 2 runs (4 to 32 atoms): 121 to 3,113 s each on 16 vCPUs (AMD EPYC).", "r²SCAN and HSE06 levels of a strained layer in VASP, 2 runs (4 to 32 atoms): 413 to 1,334 s each on 16 vCPUs (AMD EPYC).", "r²SCAN levels of a strained layer, without and with spin–orbit coupling, in VASP, 2 runs (4 to 32 atoms): 45 to 556 s each on 16 vCPUs (AMD EPYC).", "r²SCAN relaxation of the superlattice in VASP (128 atoms): 5,038 s on 60 vCPUs (AMD EPYC)."]}